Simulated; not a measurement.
{"material": "amorphous Si₇₇K₁₄Mg₉ oxide", "nominal_atomic_percent": {"K": 5.19, "Mg": 3.33, "O": 62.96, "Si": 28.52}, "how_its_cells_were_made": "The learned potential PET-MAD-S 1.6 cooled 6 melts of about 101 atoms (starting temperature 3900 to 4500 K) at 86 to 99 K/ps, with its pressure corrected to DFT's, to 45% of their starting temperature, and then to 300 K in a few ps. VASP, in r²SCAN+rVV10 without spin, then relaxed each glass's atoms and volume at 0 K. Springs kept the hot anions from pairing. So fast a quench leaves more disorder than a real glass has, and the composition may really crystallise or unmix.", "cell": "Number 4 of 6. One cell's values scatter about the glass's.", "atoms_in_the_cell": {"K": 4, "Mg": 4, "O": 62, "Si": 28}, "structure": {"method": "A learned potential's quench, last relaxed in r²SCAN+rVV10 by our DFT code.", "cubic_cell_side_angstrom": 11.032, "positions_angstrom": {"K": [[2.78, 6.37, 3.89], [0.41, 10.24, 5.26], [7.05, 1.39, 0.63], [5.48, 4.42, 9.58]], "Mg": [[6.71, 9.22, 0.89], [5.32, 7.04, 6.54], [3.97, 9.8, 4.68], [5.02, 9.72, 9.48]], "O": [[0.8, 4.23, 9.25], [1.43, 6.15, 10.84], [6.63, 8.51, 2.62], [7.95, 3.92, 6.16], [8.98, 0.48, 9.56], [8.24, 5.13, 2.93], [3.14, 7.97, 10.03], [9.85, 0.08, 3.14], [2.82, 1.38, 7.96], [0.13, 9.36, 2.03], [5.75, 10.51, 4.43], [9.34, 6.94, 1.38], [5.51, 3.58, 7.07], [9.16, 6.25, 6.43], [6.24, 8.34, 10.17], [3.13, 10.84, 9.98], [1.16, 3.04, 1.37], [9.11, 8.77, 5.72], [8.45, 7.07, 9.8], [0.78, 3.07, 3.96], [9.36, 4.42, 8.33], [6.4, 0.0, 9.02], [5.07, 1.71, 3.28], [7.58, 1.31, 3.33], [9.72, 2.63, 2.45], [6.1, 3.75, 2.03], [7.54, 2.14, 8.02], [8.52, 9.94, 1.09], [8.49, 10.86, 7.17], [1.48, 10.1, 8.08], [2.26, 9.17, 3.77], [5.05, 10.48, 0.53], [4.19, 8.17, 7.74], [3.09, 5.69, 8.83], [10.2, 8.94, 8.03], [3.06, 0.3, 5.53], [1.52, 7.55, 7.98], [9.93, 2.67, 10.29], [10.54, 0.49, 0.67], [9.76, 6.99, 3.98], [6.52, 1.72, 5.6], [7.57, 8.55, 7.86], [3.5, 3.7, 2.37], [0.95, 1.76, 6.22], [6.31, 6.39, 8.22], [2.16, 7.97, 1.45], [9.78, 5.08, 10.79], [5.76, 6.15, 2.88], [7.24, 5.58, 0.57], [0.71, 1.03, 9.52], [2.47, 10.57, 1.52], [5.07, 4.03, 4.48], [0.66, 8.63, 10.22], [7.19, 7.1, 4.91], [4.82, 7.92, 4.69], [2.98, 4.02, 10.79], [10.86, 5.05, 2.54], [3.52, 1.71, 0.69], [4.0, 5.62, 6.22], [9.69, 1.88, 4.98], [3.19, 3.03, 5.96], [10.6, 4.09, 6.06]], "Si": [[7.76, 0.57, 8.45], [1.74, 9.32, 2.29], [2.02, 0.36, 8.9], [10.26, 4.09, 9.63], [9.25, 4.67, 6.75], [2.06, 5.01, 9.88], [9.16, 1.48, 3.49], [6.21, 0.94, 4.21], [4.39, 4.12, 5.98], [3.6, 0.09, 0.52], [7.06, 7.53, 9.03], [9.92, 10.36, 1.67], [10.3, 1.11, 10.25], [2.75, 3.08, 1.06], [0.66, 8.79, 8.59], [6.9, 2.82, 6.69], [8.69, 6.22, 0.08], [8.83, 9.29, 7.23], [2.61, 1.57, 6.33], [6.82, 5.21, 2.12], [4.91, 3.29, 3.08], [0.1, 3.44, 2.53], [6.07, 7.58, 3.73], [1.82, 7.71, 10.94], [8.76, 7.26, 5.23], [3.09, 7.33, 8.49], [0.01, 2.71, 5.35], [9.58, 6.04, 2.7]]}}, "density": {"method": "The volume that VASP's r²SCAN+rVV10 gave after the learned potential's quench.", "known_error": "It was 4% from the measured density (root mean square) in 45 oxide glasses and dense films.", "g_per_cm3": 2.51}, "thermal_conductivity": {"method": "Calculated by the harmonic theory of Allen and Feldman, in r²SCAN+rVV10 without spin, by our plane-wave PAW DFT code. That relaxed the cell's atoms again at its volume, to 0.003 eV/Å, and found its force constants by perturbation theory, at 500 eV and Γ. They were interpolated to 4×4×4 wavevectors, with the long-ranged forces of the Born charges. A mode's diffusivity sums its couplings to the others by the heat flux, and we gave that sum's delta function a Gaussian's standard deviation of 1.4 meV, which is four spacings of the lower half of the modes. The modes have Bose–Einstein statistics, and the structure is frozen at every temperature. Anharmonicity, the long free paths of sound waves, any electrons' heat and a film's interfaces are left out.", "known_error": "It usually reads low, and it failed its check on films. For about 55 bulk oxide glasses at room temperature, it gave a median 0.8 of the measured value, and 0.65 to 1.1 for eight in ten. About a quarter of those were measured as diffusivities, which we multiplied by our own heat capacities. For 19 oxide and nitride films the median was 0.8 too, but that range was 0.5 to 1.6, and it predicted the changes between one laboratory's films no better than assuming none. In–Zn and In–Ga–Zn oxides read 0.45 to 0.75, and no oxide of Hf or Zr could be checked. Other temperatures are nearly unchecked, and the cold values can be much lower still, as Si₃N₄'s was at 100 K.", "at_300_k_w_per_m_k": 0.897, "along_x_y_and_z_at_300_k_w_per_m_k": [0.939, 0.865, 0.887], "by_temperature_w_per_m_k": {"100 K": 0.456, "150 K": 0.63, "200 K": 0.749, "250 K": 0.834, "300 K": 0.897, "400 K": 0.984, "500 K": 1.04, "600 K": 1.07}}, "dielectric_response": {"method": "Perturbation theory in r²SCAN+rVV10 by our DFT code, on a shifted 2×2×2 mesh, with the ions' part from the harmonic modes at Γ. One soft mode can dominate that part in a cell.", "known_error": "These weren't themselves checked against measurements. In 356 oxide cells both constants were a median 2% above those of a method in VASP, whose static constant erred by about 25% against measured oxides. That one was 1.6 to 1.8 times too high for five of nine films with much La or Zr, and only 0.4 to 0.6 of the four highest measured constants, those of Nb₂O₅, SrTa₂O₆, LaLuO₃ and a bismuth borate.", "electronic_dielectric_constant": 2.33, "static_dielectric_constant": 5.09, "mean_born_charges_e": {"K": 1.2, "Mg": 2.06, "O": -1.63, "Si": 3.15}}, "run_times": ["r²SCAN+rVV10 relaxation, perturbation theory with a field and Allen–Feldman sums in our DFT code (98 atoms): 387 s on 16 vCPUs (AMD EPYC)."]}